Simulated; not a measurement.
{"formula": "PoO2", "space_group": "Fm-3m", "property": "point defect", "of": {"defect": "F on O's site"}, "method": {"name": "HSE06 supercell at one k-point, with the atoms held where r²SCAN left them after a search in PBEsol, and corrected for its size", "program": "VASP 6.6.1, with our DFT code for the band gap and the permittivities, and pydefect 0.10.1 for the correction", "known_error": "Twenty donors' levels were 0.13 eV from measured ones on average, but the eight deeper than 0.1 eV were 0.3 off and the worst 1.2."}, "notes": ["Charges from +1 to −1 were calculated, in a supercell of 60 atoms whose images lie 10.2 Å apart. There, at one mean-value k-point, away from Γ, VASP relaxed eleven defect structures with PBEsol, and then, with r²SCAN, the best at each charge that the defect held. A relaxation stops, often at its first step in the second functional, once it is predicted to gain under 4 meV more in the first or 8 meV in the second, and that gain is counted. One that runs out of steps may have up to 50 meV left. The size correction (after Kumagai and Oba) uses a static permittivity of over 200.", "Only the nearest neighbours are listed, so longer bonds may be left out.", "A shallow level's depth isn't the hybrid's own, since the model takes its mass and permittivity from the study in r²SCAN. In such a compound of Po, HSE06's gap may be too wide as well as too narrow, and the levels' depths err with it.", "The remaining notes are on the crystal's structure and ground state.", "A real form can lie above another if it is made at high pressure or temperature. DFT can also misrank two forms, as r²SCAN puts rutile above anatase, and hcp Co above bcc.", "Nearly all the compounds of Po from which the hull is built are copies of like elements' compounds, so a missing competing phase is likelier than usual.", "Without spin–orbit coupling, the gap in r²SCAN of a compound of Pb, Bi or Po can be far wider than the real one, as it is in PbTe and Bi₂Te₃.", "With spin–orbit coupling a gap in r²SCAN is usually too narrow, so it needn't be nearer the real one than the gap without."], "caution": "Some of these results are doubtful; see the notes after them.", "structure": {"cell": {"a": 5.453}, "sites": [["Po", "4a", 0, 0, 0], ["O", "8c", 0.25, 0.25, 0.25]], "relaxed_in": "r²SCAN", "starting_structure": "a measured one from the Crystallography Open Database"}, "values": {"host_band_gap_eV": 2.58, "stable_charges": [1, 0], "transition_levels": [{"charges": "+1/0", "above_valence_band_eV": 2.58, "below_conduction_band_eV": 0.0, "kind": "shallow donor"}]}, "ground_state": {"method": "r²SCAN", "program": "our DFT code", "energy_above_hull_meV_per_atom": 73, "magnetic_order": "none"}, "notes_on_the_results": {"notes": ["VASP then ran HSE06 on three of the defect's structures and on the perfect cell, with the atoms held. Those are the states that were stable in r²SCAN or might become so, and the hybrid hasn't tested any other charge. The valence-band top is the perfect cell's highest level, moved by r²SCAN's step from its k-point to the true top, and the gap of 2.6 eV is HSE06's by our DFT code. These values leave out spin–orbit coupling, which narrows the ground state's gap by 0.62 eV.", "As the Fermi level rises through the gap, the defect's charge goes from +1 to 0. (+1/0) is shallow: no deeper state of its electron was found, and a hydrogen-like model with a calculated band mass of 0.32 free-electron masses binds it by under 0.01 eV. No negative state was found to be stable in the gap (though the crossing (+1/−1) lies only 0.02 eV inside the conduction band).", "Counting from the valence-band top, the study from r²SCAN's energies, in the same gap, has (+1/0) shallow, under 0.01 eV from the conduction-band bottom by a hydrogen-like model.", "At a charge of +1, it has 4 Po at 2.52 Å and 6 O at 2.79 to 2.82 Å, where O had 4 Po at 2.36 Å and 6 O at 2.73 Å.", "In HSE06 some of the charge is in a band at a charge of 0, so that state is left out.", "At a charge of −1 the extra electrons spread widely from each of the search's usual starting structures that settled in PBEsol, whose conduction band lies too low. So four distorted starting structures were relaxed again at a k-point where that band lies 0.81 eV higher. The lowest structure that kept those electrons localised was relaxed in r²SCAN at the usual k-point, and kept them there too.", "These further numbers aren't settled. A state at a charge of 0 isn't counted, since some of the charge is in a band. If it is counted, then by HSE06's own states, at +1, 0 and −1, (+1/0) lies 0.44 eV inside the conduction band. The energy of so spread an electron depends on the cell. At its one k-point, the perfect crystal's lowest empty level lies 0.23 eV above the conduction-band bottom, and the electron gains up to 0.16 eV by exchange with itself.", "The remaining notes are on the crystal's structure and ground state.", "Its volume ends 9% smaller than in the measured structure from which it began, which is beyond the usual error.", "The crystal lies 73 meV per atom above another structure of this formula, one built by analogy with a form of TeO₂, in space group Pbca."]}, "run_times": {"this_property": ["Our DFT code, r²SCAN single point (3 atoms, 6×6×6 k-mesh): 2 s on 4 vCPUs (AMD EPYC).", "Our DFT code, HSE06 single point with band energies (3 atoms, 6×6×6 k-mesh, bands at 2 k-points): 9 s on 16 vCPUs (AMD EPYC).", "Our DFT code, r²SCAN single point with band energies (3 atoms, 432 k-points, bands at 4 k-points): 2 s on 4 vCPUs (AMD EPYC).", "Our DFT code, r²SCAN DFPT Γ-point phonons, permittivity and Born charges with their ground state (3 atoms, 6×6×6 k-mesh, 6×6×6 k-mesh for the field's response in a reduced basis, 10×10×10 k-mesh for the sum of the electric susceptibility): 22 s on 4 vCPUs (Intel Xeon 6975P-C).", "Our DFT code, r²SCAN DFPT Γ-point phonons with their ground state (3 atoms, 1,024 k-points): 1.9 min on 4 vCPUs (AMD EPYC 7R43).", "pydefect, finite-size charge corrections, 13 runs: 1 to 3 s each on 4 vCPUs (AMD EPYC), summing to 27 s.", "Its runs, timed or not, include those on the perfect crystal, and the semilocal search for the defect's structures."]}}